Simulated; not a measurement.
{"formula": "MgHfNiPt", "space_group": "F-43m", "property": "Bader charges", "method": {"name": "r²SCAN, with Bader's analysis of the density", "program": "our DFT code", "known_error": "In our tests on over 100 crystals, our DFT code's and VASP's mean charges of an element differed by 0.01 e in the median, and by about 0.3 e at most, in perchlorates, where our DFT code's match a calculation with all the electrons."}, "notes": ["A Bader charge is not an oxidation state: in a salt it's usually smaller, and in an alloy it also counts how the atoms share the space.", "Our own script averages the atoms' charges, and gives any maximum of the density on a bond between two like atoms of a non-metal or metalloid to those atoms.", "Electrons between the atoms, as in an electride, count as an atom's unless the density has a maximum there.", "The values leave out spin–orbit coupling."], "caution": "The crystal's structure or ground state is in some doubt; see the notes after the results.", "structure": {"cell": {"a": 6.338}, "sites": [["Mg", "4a", 0, 0, 0], ["Hf", "4b", 0.5, 0.5, 0.5], ["Ni", "4c", 0.25, 0.25, 0.25], ["Pt", "4d", 0.75, 0.75, 0.75]], "relaxed_in": "r²SCAN", "starting_structure": "a calculated one from the Alexandria database"}, "values": {"mean_charges_e": {"Mg": 1.6, "Hf": 1.69, "Ni": -0.95, "Pt": -2.34}, "mean_basin_volumes_Å3": {"Mg": 5.2, "Hf": 13.3, "Ni": 17.7, "Pt": 27.4}}, "ground_state": {"method": "r²SCAN", "program": "our DFT code", "energy_above_hull_meV_per_atom": 64, "magnetic_order": "antiferromagnetic"}, "notes_on_the_results": {"notes": ["The remaining notes are on the crystal's structure and ground state.", "Only some starts reach its moments, and DFT often gives such a metal moments that the real one lacks, so this one's may not be real."]}, "run_times": {"this_property": ["Our DFT code, r²SCAN single point with Bader charges (8 atoms, 1,728 k-points, spin-polarised): 62 s on 16 vCPUs (AMD EPYC)."]}}